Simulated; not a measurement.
{"title": "Si₄H₁₀(g) → Si₂H₅* + Si₂H₅*, at an adatom and the nearest rest atom (bare Ge and bare Ge) on Ge(111)-2×2 with adatoms", "sort": "dissociative adsorption", "process": "epitaxy on Ge from the vapour, or its doping, pretreatment or contamination", "equation": "Si₄H₁₀(g) → Si₂H₅* + Si₂H₅*", "surface": "Ge(111)-2×2 with adatoms: one adatom over a second-layer atom (the T4 site) and one rest atom in each 2×2 unit, as a model of the clean face's larger reconstruction. It is clean. The site is an adatom and the nearest rest atom (Ge and Ge), which are bare. In the equation, * marks a group on the surface.", "molecules": ["n-tetrasilane"], "series": [{"series": "dissociative adsorption, as the reaction changes (crystal: Ge; face: (111)-2×2 with adatoms; cover of the other sites: none; at an adatom and the nearest rest atom (bare Ge and bare Ge))", "what_changes": "the reaction", "here": "Si₄H₁₀(g) → Si₂H₅* + Si₂H₅*"}, {"series": "dissociative adsorption, as the crystal changes (reaction: Si₄H₁₀(g) → Si₂H₅* + Si₂H₅*; face: (111)-2×2 with adatoms; cover of the other sites: none; site: an adatom and the nearest rest atom)", "what_changes": "the crystal", "here": "Ge, at an adatom and the nearest rest atom (bare Ge and bare Ge)"}], "method": {"slab": "The slab has 8 atomic layers, and was built at the bulk's r²SCAN+rVV10 lattice constants. Its lowest two layers are held, as is the underside's ending of H. The top's reconstruction and cover were chosen, and weren't tested against others. For this record DFT relaxed all but the 36 held atoms of the slab's 111 (Ge₉₉H₁₂), in a periodic cell of 13.86 by 13.86 Å at 60° (1.66 nm²) that is 30 Å high.", "dft": "Plane-wave PAW DFT in our DFT code, with a cutoff of 510 eV (around which the plane waves fade out), a 2×2 mesh of k-points shifted from Γ by 0.5 and 0.5 of a step, Gaussian smearing of 0.02 eV and a dipole correction. Each gas is one molecule in a box, at the same cutoff. Structures were converged on r²SCAN+rVV10's own forces, to 0.03 eV/Å unless a doubt says otherwise, by our optimiser, in which a learned potential only chooses the next point. Each energy is then a single point with a search for lower electronic states, magnetic ones included. The values in HSE06-D3(BJ), rev-vdW-DF2 and RPBE are such single points on r²SCAN+rVV10's structures, and not those methods' own minima or saddles. RPBE has no dispersion term, so can put a state that dispersion binds, as it does a large adsorbed molecule, far too high.", "search": "Paths were searched with the potential PET-MAD (PET-MAD-S 1.6, learned from r²SCAN without spin), with D3(BJ) added. From 4 choices of reacting atoms it relaxed 112 poses with the bonds half made, tried to climb from 16 of them to saddles, and drove the bonds from 10 other starts, and found 9 paths, repeats included. The choices were of these sorts: Si₂H₅ goes to the Ge adatom and Si₂H₅ to the Ge rest atom; Si₂H₅ goes to the Ge rest atom and Si₂H₅ to the Ge adatom. 5 of the lowest paths were then tried in DFT. The record gives one that runs downhill from the gas if there is one, and otherwise the lowest, preferring those without side reactions. Each saddle has a negative curvature in DFT, and was followed down on both sides. A lower path, or another reaction altogether, may exist. Any barrier between the gas and the path's start wasn't searched for in DFT.", "zero_point_terms": "They are harmonic, from the vibrations of 19 atoms at and around the reacting bonds, with all the others held. Each is for r²SCAN+rVV10's own states, and needn't suit a method whose value is between others. None is given for a value whose free molecule isn't wholly among those atoms.", "warnings": "The optimiser's points go through the program's interface for dynamics, which can warn of a trajectory's energy whenever the search jumps to an unrelated structure. A real change of electronic state at a given structure shows against its single point, and is then listed as a doubt."}, "known_errors": ["This sort of step missed our check against measurements. Against 3 measured activation energies of hydrides' and HCl's sticking on Si(001) and Ge(001), with zero-point terms added and the lowest of our mechanisms for each, r²SCAN+rVV10 was off by 0.33 eV on average (98% of their mean size), and too low in each. On the same structures the error was 0.26 eV (77%) in HSE06-D3(BJ), 0.21 eV (62%) in rev-vdW-DF2, 0.19 eV (57%) in RPBE. An apparent activation energy of sticking is only a rough measure of the saddle's energy from the gas.", "In 94 random steps of this kind, a second search with two to four times the tries found a path more than 0.1 eV lower, or one with no barrier, in 6, where barriers averaged 1.0 eV. Six slower ones hadn't ended, and neither search can find a mechanism that wasn't among its routes.", "On our structures, mostly of non-metals, VASP's single points repeated 133 of r²SCAN+rVV10's barriers to 0.008 eV on average (1% of their mean size), and 159 reaction energies to 0.012 eV (1%). A finer k-mesh moved such values by under 0.01 eV on average (under 1%), and by 0.17 eV at most.", "Energies are electronic ones, extrapolated to no smearing, with no zero-point, thermal or entropy terms and no spin–orbit coupling. They hold for this slab and coverage, and the slab's size wasn't varied for this case."], "reacting_bonds": {"site_and_mechanism": "Si₂H₅ goes to the Ge rest atom and Si₂H₅ to the Ge adatom", "bonds_to_form": ["Si112–Ge3", "Si113–Ge110"], "bonds_to_break": ["Si112–Si113"], "bonds_free_to_break_or_stay": ["Ge110–Ge4"]}, "outcome": "One saddle was found on the path.", "values": [{"quantity": "barrier", "definition": "The energy of the saddle less that of the adsorbed complex. The path itself starts 0.04 eV above the latter, and no barrier between those two was calculated.", "eV": {"r²SCAN+rVV10": 0.64, "HSE06-D3(BJ)": 0.67, "rev-vdW-DF2": 0.73, "RPBE": 0.88}, "agreement": "The slab's 3 methods with dispersion span 0.09 eV, or 14% of r²SCAN+rVV10's value.", "zero_point_term_to_add_eV": {"r²SCAN+rVV10": -0.03}}, {"quantity": "saddle's energy from the gas", "definition": "The energy of the saddle less that of the reactants apart. It's negative where the saddle lies below the gas's level.", "eV": {"r²SCAN+rVV10": 0.07, "HSE06-D3(BJ)": -0.23, "rev-vdW-DF2": 0.16, "RPBE": 1.23}, "agreement": "The slab's 3 methods with dispersion disagree on the sign, and span 0.39 eV. RPBE, without dispersion, has the same sign as r²SCAN+rVV10."}, {"quantity": "reverse barrier", "definition": "The energy of the saddle less that of the path's end.", "eV": {"r²SCAN+rVV10": 1.61, "HSE06-D3(BJ)": 1.69, "rev-vdW-DF2": 1.38, "RPBE": 1.57}, "agreement": "The slab's 3 methods with dispersion span 0.31 eV, or 19% of r²SCAN+rVV10's value.", "zero_point_term_to_add_eV": {"r²SCAN+rVV10": -0.05}}, {"quantity": "largest rise", "definition": "Each method's own largest rise from one state to a later one, between the reactants and the products, among the states that it calculated. In r²SCAN+rVV10 it's from the adsorbed complex to the saddle.", "eV": {"r²SCAN+rVV10": 0.64, "HSE06-D3(BJ)": 0.67, "rev-vdW-DF2": 0.73, "RPBE": 1.23}, "agreement": "The slab's 3 methods with dispersion span 0.09 eV, or 14% of r²SCAN+rVV10's value.", "zero_point_term_to_add_eV": {"r²SCAN+rVV10": -0.03}}, {"quantity": "adsorption energy", "definition": "The energy of the adsorbed complex less that of the reactants apart. It's negative where the gas binds, before it reacts. Only places near the reacting sites were searched.", "eV": {"r²SCAN+rVV10": -0.57, "HSE06-D3(BJ)": -0.9, "rev-vdW-DF2": -0.56, "RPBE": 0.35}, "agreement": "The slab's 3 methods with dispersion agree on the sign, and span 0.34 eV, or 60% of r²SCAN+rVV10's value. RPBE, without dispersion, has the opposite sign to r²SCAN+rVV10."}, {"quantity": "reaction energy", "definition": "The energy of the path's end less that of the reactants apart. It's negative where the step releases energy. The product is the minimum in which this path ends, and may not be the lowest.", "eV": {"r²SCAN+rVV10": -1.53, "HSE06-D3(BJ)": -1.91, "rev-vdW-DF2": -1.21, "RPBE": -0.34}, "agreement": "The slab's 3 methods with dispersion agree on the sign, and span 0.70 eV, or 46% of r²SCAN+rVV10's value. RPBE, without dispersion, has the same sign as r²SCAN+rVV10."}], "rate_constants": {"about": "log₁₀ of rates in s⁻¹ over one saddle at one site, by harmonic transition-state theory. Each takes its method's energies, and r²SCAN+rVV10's quantum vibrations of the atoms that the zero-point terms cover, with those under 50 cm⁻¹ raised to that. The spread is that of the methods with dispersion. It isn't the whole error, since tunnelling, other paths, anharmonic motion and the other atoms' entropy are left out. None is given where a barrier is too low for the theory, or from a molecule that the method binds by under 3kT. They haven't been checked against measurements, and aren't rates of growth or etching.", "tables": [{"of": "From the adsorbed complex over the saddle. The molecule can desorb instead, so this doesn't rank gases by how readily they react.", "rates": [{"celsius": 300, "log10_per_second": {"r²SCAN+rVV10": 6.6, "HSE06-D3(BJ)": 6.3, "rev-vdW-DF2": 5.8, "RPBE": null}, "spread_in_decades": 0.8}, {"celsius": 400, "log10_per_second": {"r²SCAN+rVV10": 7.4, "HSE06-D3(BJ)": 7.1, "rev-vdW-DF2": 6.7, "RPBE": null}, "spread_in_decades": 0.7}, {"celsius": 500, "log10_per_second": {"r²SCAN+rVV10": 8.0, "HSE06-D3(BJ)": 7.8, "rev-vdW-DF2": 7.4, "RPBE": null}, "spread_in_decades": 0.6}]}, {"of": "Backwards from the path's end over the saddle.", "rates": [{"celsius": 300, "log10_per_second": {"r²SCAN+rVV10": -0.8, "HSE06-D3(BJ)": -1.5, "rev-vdW-DF2": 1.3, "RPBE": -0.4}, "spread_in_decades": 2.8}, {"celsius": 400, "log10_per_second": {"r²SCAN+rVV10": 1.3, "HSE06-D3(BJ)": 0.7, "rev-vdW-DF2": 3.0, "RPBE": 1.6}, "spread_in_decades": 2.3}, {"celsius": 500, "log10_per_second": {"r²SCAN+rVV10": 2.8, "HSE06-D3(BJ)": 2.3, "rev-vdW-DF2": 4.3, "RPBE": 3.1}, "spread_in_decades": 2.0}]}]}, "states": {"about": "All of these are r²SCAN+rVV10's, unless a key names another method. An atom's number is its place in the cell, and a bonded neighbour is any atom within about 1.3 times the sum of the covalent radii, which at a saddle can be a mere contact. Energies count from the surface before the step, with any arriving gas far away. An imaginary wavenumber is from DFT's curvature along a direction that the optimiser's model gave, so its size is a lower limit. Stiff vibrations are the harmonic ones above 1300 cm⁻¹, of the atoms around the reacting bonds alone. Bader's charges are left out where their basins were doubtful, and on a slab with covalent bonds between like atoms, where their signs can mislead. Löwdin's are on another scale, and are too positive by the electrons that their orbitals miss, as their mean shows. A slab's gap and edges are those of the whole thin slab at its k-points, surface states and underside included, so they aren't the material's own. Those points omit Γ, so they can overstate even the slab's gap, and serve only to compare states. Where a molecule has no bound empty level, its LUMO is a state of its box. The dipole is the whole cell's, and is positive where its positive end is on top.", "in_order": [{"state": "the surface before the step", "is": "a minimum", "lengths_Å": {"Ge110–Ge4": 2.63}, "bonded_neighbours_Å": {"Ge3": "Ge14 2.48, Ge17 2.48, Ge15 2.48", "Ge4": "Ge16 2.49, Ge13 2.50, Ge18 2.50, Ge110 2.63", "Ge110": "Ge16 2.59, Ge2 2.62, Ge4 2.63, Ge6 2.63"}, "loewdin_charges_e": {"Ge3": -0.09, "Ge4": 0.03, "Ge110": 0.11, "mean of all atoms": 0.03}, "gap_eV": {"r²SCAN+rVV10": 0.6, "HSE06-D3(BJ)": 0.87}, "band_edges_from_the_vacuum_eV": {"r²SCAN+rVV10": {"highest_filled": -4.81, "lowest_empty": -4.21}, "HSE06-D3(BJ)": {"highest_filled": -4.88, "lowest_empty": -4.01}}, "dipole_e_Å": -0.26}, {"state": "the arriving gas", "is": "a molecule of Si₄H₁₀", "lengths_Å": {"Si112–Si113": 2.34}, "stiff_vibrations_per_cm": [2191, 2192, 2194, 2203], "bonded_neighbours_Å": {"Si112": "H124 1.49, H125 1.49, Si120 2.34, Si113 2.34", "Si113": "H118 1.49, H119 1.49, Si114 2.34, Si112 2.34"}, "loewdin_charges_e": {"Si112": 0.24, "Si113": 0.24, "mean of all atoms": 0.05}, "homo_lumo_gap_eV": {"r²SCAN+rVV10": 5.79, "HSE06-D3(BJ)": 6.35}}, {"state": "the adsorbed complex", "is": "a minimum off the path, the lowest that was found with the gas whole, which may lie at another site", "energy_eV": -0.57, "lengths_Å": {"Si112–Si113": 2.34, "Si120–Ge3": 3.58, "H119–Ge12": 2.9}, "stiff_vibrations_per_cm": [2169, 2173, 2177, 2186], "bonded_neighbours_Å": {"Ge3": "Ge14 2.47, Ge17 2.48, Ge15 2.48", "Ge12": "Ge23 2.50, Ge22 2.50, Ge14 2.50, Ge109 2.62", "Si112": "H125 1.49, H124 1.49, Si113 2.34, Si120 2.35", "Si113": "H119 1.49, H118 1.49, Si112 2.34, Si114 2.34", "H119": "Si113 1.49", "Si120": "H121 1.49, H123 1.49, H122 1.49, Si112 2.35"}, "loewdin_charges_e": {"Ge3": -0.11, "Ge12": 0.03, "Si112": 0.24, "Si113": 0.23, "H119": -0.08, "Si120": 0.39, "mean of all atoms": 0.03}, "gap_eV": {"r²SCAN+rVV10": 0.58, "HSE06-D3(BJ)": 0.86}, "dipole_e_Å": -0.32}, {"state": "the path's start", "is": "a minimum", "energy_eV": -0.53, "lengths_Å": {"Si112–Ge3": 4.13, "Si113–Ge110": 3.96, "Si112–Si113": 2.34, "Ge110–Ge4": 2.63}}, {"state": "the saddle", "is": "a saddle", "energy_eV": 0.07, "lengths_Å": {"Si112–Ge3": 2.69, "Si113–Ge110": 2.79, "Si112–Si113": 2.58, "Ge110–Ge4": 2.67}, "angles_deg": {"Si113–Si112–Ge3": 155, "Si112–Si113–Ge110": 74, "Ge4–Ge110–Si113": 143}, "imaginary_wavenumber_per_cm": 175, "stiff_vibrations_per_cm": [1970, 2114, 2125, 2194], "bonded_neighbours_Å": {"Ge3": "Ge17 2.45, Ge15 2.46, Ge14 2.46, Si112 2.69", "Ge4": "Ge16 2.49, Ge18 2.51, Ge13 2.51, Ge110 2.67", "Ge110": "Ge6 2.63, Ge4 2.67, Ge2 2.68, Ge16 2.74, Si113 2.79", "Si112": "H124 1.49, H125 1.50, Si120 2.33, Si113 2.58, Ge3 2.69", "Si113": "H118 1.50, H119 1.50, Si114 2.34, Si112 2.58, Ge110 2.79"}, "loewdin_charges_e": {"Ge3": -0.06, "Ge4": -0.02, "Ge110": 0.13, "Si112": 0.27, "Si113": 0.13, "mean of all atoms": 0.03}, "gap_eV": {"r²SCAN+rVV10": 0.55, "HSE06-D3(BJ)": 0.82}, "dipole_e_Å": -0.26}, {"state": "the path's end", "is": "a minimum", "energy_eV": -1.53, "lengths_Å": {"Si112–Ge3": 2.38, "Si113–Ge110": 2.41, "Si112–Si113": 4.63, "Ge110–Ge4": 2.6}, "stiff_vibrations_per_cm": [2166, 2179, 2189, 2203], "bonded_neighbours_Å": {"Ge3": "Si112 2.38, Ge15 2.43, Ge14 2.43, Ge17 2.44", "Ge4": "Ge16 2.47, Ge13 2.52, Ge18 2.52, Ge110 2.60", "Ge110": "Si113 2.41, Ge2 2.59, Ge4 2.60, Ge6 2.61, Ge16 2.91", "Si112": "H125 1.49, H124 1.49, Si120 2.34, Ge3 2.38", "Si113": "H119 1.49, H118 1.49, Si114 2.34, Ge110 2.41"}, "loewdin_charges_e": {"Ge3": -0.01, "Ge4": 0.01, "Ge110": 0.03, "Si112": 0.28, "Si113": 0.28, "mean of all atoms": 0.03}, "gap_eV": {"r²SCAN+rVV10": 0.52, "HSE06-D3(BJ)": 0.78}, "dipole_e_Å": -0.09}]}, "structures": {"about": "Positions in Å of the reacting groups and the atoms that hold them, with the vacuum along +z. The slab is periodic in its plane, so two bonded atoms may be printed a cell apart. The minima and saddles are r²SCAN+rVV10's.", "the path's start": "Ge2 9.29 0.10 18.02; Ge3 5.77 2.00 18.74; Ge4 12.60 2.00 18.02; Ge6 9.29 3.92 18.03; Ge13 13.77 -0.14 17.51; Ge14 6.84 0.15 17.50; Ge15 3.63 2.01 17.50; Ge16 10.39 2.02 16.86; Ge17 6.84 3.86 17.51; Ge18 13.77 4.15 17.50; Ge110 10.40 2.00 19.46; Si112 7.60 1.69 22.44; Si113 9.20 0.00 22.66; Si114 8.73 -1.88 21.35; H115 8.00 -2.90 22.16; H116 7.87 -1.54 20.18; H117 9.99 -2.49 20.84; H118 10.55 0.53 22.31; H119 9.25 -0.43 24.09; Si120 5.46 0.75 22.37; H121 5.41 -0.35 21.37; H122 5.16 0.17 23.71; H123 4.40 1.75 22.04; H124 7.69 2.63 23.60; H125 7.88 2.47 21.20", "the saddle": "Ge2 9.31 0.12 18.02; Ge3 5.77 2.02 18.48; Ge4 12.56 2.01 18.17; Ge6 9.32 3.89 18.06; Ge13 13.74 -0.11 17.53; Ge14 6.87 0.08 17.44; Ge15 3.52 2.01 17.50; Ge16 10.43 2.02 16.88; Ge17 6.89 3.93 17.44; Ge18 13.73 4.13 17.52; Ge110 10.32 2.02 19.62; Si112 7.28 2.12 20.71; Si113 9.31 1.53 22.18; Si114 9.34 -0.81 21.97; H115 9.12 -1.51 23.26; H116 8.25 -1.22 21.04; H117 10.63 -1.26 21.38; H118 10.69 2.01 22.50; H119 8.55 1.93 23.40; Si120 5.72 0.87 21.91; H121 5.39 -0.33 21.10; H122 6.23 0.44 23.24; H123 4.49 1.69 22.10; H124 7.21 3.61 20.78; H125 7.99 1.51 19.54", "the path's end": "Ge2 9.39 0.20 18.11; Ge3 5.77 2.00 18.24; Ge4 12.46 1.99 18.11; Ge6 9.38 3.80 18.11; Ge13 13.72 -0.11 17.54; Ge14 6.97 0.02 17.49; Ge15 3.47 2.01 17.46; Ge16 10.39 2.00 16.77; Ge17 6.95 3.98 17.45; Ge18 13.72 4.11 17.54; Ge110 10.39 1.99 19.69; Si112 5.90 2.28 20.60; Si113 10.24 1.49 22.04; Si114 9.24 -0.63 22.02; H115 9.02 -1.18 23.39; H116 7.92 -0.55 21.33; H117 10.11 -1.56 21.26; H118 11.60 1.44 22.63; H119 9.42 2.49 22.77; Si120 4.57 0.90 21.93; H121 4.94 -0.53 21.75; H122 4.73 1.27 23.36; H123 3.14 1.07 21.56; H124 5.53 3.70 20.88; H125 7.34 2.13 20.98"}, "run_times": ["relaxations with the learned potential PET-MAD and D3(BJ) (111 atoms): 57 s on 8 vCPUs (AMD EPYC).", "search for the step's paths with the learned potential PET-MAD and D3(BJ) (125 atoms): 3,896 s on 16 vCPUs (AMD EPYC).", "r²SCAN+rVV10 relaxation in our DFT code, with the learned potential PET-MAD choosing the steps, 4 runs (111 to 125 atoms): 97 to 393 s each on 16 vCPUs (AMD EPYC, Intel Xeon).", "r²SCAN+rVV10 single point in our DFT code, with a search for lower electronic states, 7 runs (111 to 125 atoms): 331 to 1,140 s each on 16 vCPUs (AMD EPYC, Intel Xeon).", "r²SCAN+rVV10 relaxation of a molecule in our DFT code, with the learned potential PET-MAD choosing the steps (14 atoms): 49 s on 8 vCPUs (AMD EPYC).", "r²SCAN+rVV10 single point of a molecule in our DFT code, with a search for lower electronic states (14 atoms): 30 s on 8 vCPUs (AMD EPYC).", "r²SCAN+rVV10 search for saddles and their ends in our DFT code, with the learned potential PET-MAD choosing the steps (125 atoms): 4,280 s on 16 vCPUs (Intel Xeon).", "rev-vdW-DF2 single point of a molecule in our DFT code, with a search for lower electronic states (14 atoms): 22 s on 8 vCPUs (AMD EPYC).", "RPBE single point of a molecule in our DFT code, with a search for lower electronic states (14 atoms): 12 s on 8 vCPUs (AMD EPYC).", "HSE06-D3(BJ) single point of a molecule in our DFT code, with a search for lower electronic states (14 atoms): 49 s on 8 vCPUs (Intel Xeon).", "rev-vdW-DF2 single point in our DFT code, with a search for lower electronic states (111 atoms): 1,041 s on 16 vCPUs (Intel Xeon).", "RPBE single point in our DFT code, with a search for lower electronic states (111 atoms): 260 s on 16 vCPUs (AMD EPYC).", "HSE06-D3(BJ) single point in our DFT code, with a search for lower electronic states (111 atoms): 1,882 s on 32 vCPUs (Intel Xeon).", "rev-vdW-DF2 single points on 3 structures in our DFT code, with a search for lower electronic states (125 atoms): 2,844 s on 16 vCPUs (Intel Xeon).", "RPBE single points on 3 structures in our DFT code, with a search for lower electronic states (125 atoms): 2,304 s on 16 vCPUs (Intel Xeon).", "HSE06-D3(BJ) single points on 3 structures in our DFT code, with a search for lower electronic states (125 atoms): 124 s on one H100.", "r²SCAN+rVV10 force constants by finite differences in our DFT code, 4 runs (111 to 125 atoms): 2,016 to 7,572 s each on 16 vCPUs (AMD EPYC, Intel Xeon).", "r²SCAN+rVV10 force constants by finite differences in our DFT code (14 atoms): 443 s on 8 vCPUs (Intel Xeon)."]}